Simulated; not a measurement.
{"formula": "Ba2PtIn6", "space_group": "P-3m1", "property": "Bader charges", "method": {"name": "r²SCAN, with Bader's analysis of the density", "program": "our DFT code", "known_error": "In our tests on over 100 crystals, our DFT code's and VASP's mean charges of an element differed by 0.01 e in the median, and by about 0.3 e at most, in perchlorates, where our DFT code's match a calculation with all the electrons."}, "notes": ["A Bader charge is not an oxidation state: in a salt it's usually smaller, and in an alloy it also counts how the atoms share the space.", "Our own script averages the atoms' charges, and gives any maximum of the density on a bond between two like atoms of a non-metal or metalloid to those atoms.", "Electrons between the atoms, as in an electride, count as an atom's unless the density has a maximum there.", "The values leave out spin–orbit coupling."], "structure": {"cell": {"a": 6.986, "c": 6.064}, "sites": [["Ba", "2d", "1/3", "2/3", 0.2026], ["Pt", "1a", 0, 0, 0], ["In", "6i", 0.1659, 0.8341, 0.6939]], "relaxed_in": "r²SCAN", "starting_structure": "a calculated one from the Alexandria database"}, "values": {"mean_charges_e": {"Ba": 1.14, "Pt": -1.31, "In": -0.16}, "mean_basin_volumes_Å3": {"Ba": 28.2, "Pt": 28.1, "In": 28.6}}, "ground_state": {"method": "r²SCAN", "program": "our DFT code", "energy_above_hull_meV_per_atom": 92, "magnetic_order": "none"}, "run_times": {"this_property": ["Our DFT code, r²SCAN single point with Bader charges (9 atoms, 384 k-points): 27 s on 4 vCPUs (AMD EPYC)."]}}